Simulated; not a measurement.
{"formula": "Ba(PF6)2", "space_group": "P1", "property": "electric field gradients and quadrupole couplings", "method": {"name": "r²SCAN+rVV10", "program": "dft", "known_error": "In our tests on 74 crystals, 83 quadrupole couplings of various elements lay typically 10% from the measured ones, and within 25% four times in five, though small ones can be far off."}, "notes": ["The gradients are for atoms at rest. Vzz is the tensor's principal value of largest size. A coupling is the size of eQVzz/h, for the isotope's tabulated quadrupole moment Q (Stone, IAEA, INDC(NDS)-0833, 2021). A site's number counts its element's sites in the structure's order.", "The remaining notes are on the crystal's structure and ground state.", "The gap of a halide in r²SCAN+rVV10 is typically 25 to 35% too narrow, by our tests."], "caution": "Some of these results are doubtful; see the notes after them.", "structure": {"cell": {"a": 4.882, "b": 5.212, "c": 9.228, "alpha": 76.11, "beta": 74.83, "gamma": 61.99}, "sites": [["Ba", "1a", 0, 0, 0], ["P", "1a", 0.3052, 0.31, 0.2643], ["P", "1a", 0.3079, 0.4551, 0.7344], ["F", "1a", -0.031, 0.5045, 0.206], ["F", "1a", 0.0322, 0.5308, 0.8964], ["F", "1a", 0.0827, 0.7476, 0.6496], ["F", "1a", 0.1663, 0.1443, 0.4027], ["F", "1a", 0.2491, 0.5617, 0.3493], ["F", "1a", 0.1457, 0.2701, 0.7053], ["F", "1a", 0.459, 0.6256, 0.7912], ["F", "1a", 0.3771, 1.0622, 0.1544], ["F", "1a", 0.4601, 0.4747, 0.1029], ["F", "1a", 0.5193, 0.1521, 0.8441], ["F", "1a", 0.5766, 0.3668, 0.5955], ["F", "1a", 0.6604, 0.1162, 0.2947]], "relaxed_in": "r²SCAN+rVV10", "starting_structure": "a guess, made by putting other elements into another crystal's structure, and relaxing or resizing it with learned potentials"}, "values": {"sites": {"Ba": {"Vzz_1e21_V_per_m2": -3.4, "asymmetry": 0.5, "Vzz_axis": "at 33° to its shortest bond (to F)", "isotope": "137Ba", "quadrupole_coupling_size_MHz": 19.4, "highest_NQR_line_MHz": 10.1}, "P1": {"Vzz_1e21_V_per_m2": 0.68, "asymmetry": 0.72}, "P2": {"Vzz_1e21_V_per_m2": 0.66, "asymmetry": 0.92}, "F1": {"Vzz_1e21_V_per_m2": 18.7, "asymmetry": 0.11}, "F2": {"Vzz_1e21_V_per_m2": 16.6, "asymmetry": 0.26}, "F3": {"Vzz_1e21_V_per_m2": 19.5, "asymmetry": 0.05}, "F4": {"Vzz_1e21_V_per_m2": 19.5, "asymmetry": 0.02}, "F5": {"Vzz_1e21_V_per_m2": 19.4, "asymmetry": 0.05}, "F6": {"Vzz_1e21_V_per_m2": 18.9, "asymmetry": 0.15}, "F7": {"Vzz_1e21_V_per_m2": 18.7, "asymmetry": 0.11}, "F8": {"Vzz_1e21_V_per_m2": 17.9, "asymmetry": 0.2}, "F9": {"Vzz_1e21_V_per_m2": 16.7, "asymmetry": 0.26}, "F10": {"Vzz_1e21_V_per_m2": 18.0, "asymmetry": 0.19}, "F11": {"Vzz_1e21_V_per_m2": 19.6, "asymmetry": 0.01}, "F12": {"Vzz_1e21_V_per_m2": 19.0, "asymmetry": 0.15}}}, "ground_state": {"method": "r²SCAN+rVV10", "program": "dft", "energy_above_hull_meV_per_atom": 0, "magnetic_order": "none"}, "notes_on_the_results": {"notes": ["Where the asymmetry is near 1, Vzz's sign and axis say little.", "The remaining notes are on the crystal's structure and ground state.", "The crystal's relaxation moved far from the starting structure.", "Learned potentials relaxed some other structures of this formula and put them higher, and DFT didn't calculate them, so one may still be lower."]}, "run_times": {"this_property": ["r²SCAN+rVV10 single point with electric field gradients (15 atoms, 192 k-points): 17 s on 16 vCPUs (AMD EPYC)."]}}